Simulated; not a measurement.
{"formula": "TeO3", "space_group": "R-3c", "property": "elastic stiffness", "method": {"name": "r²SCAN, from the stresses under strains of about 1% with the atoms relaxed, at 0 K", "program": "dft", "known_error": "In our tests of r²SCAN on semiconductors and insulators without moments, the bulk modulus was typically 6% from the measured one (167 crystals), and the shear modulus 4%, mostly too high (57)."}, "notes": ["The constants are the independent ones, in Voigt's notation, with x along a and y in the plane of a and b.", "The first three moduli are a polycrystal's, as Hill's means of Reuss's and Voigt's bounds, and they give the sound speeds and the Debye temperature. The hydrostatic bulk modulus is a single crystal's, in the limit of zero pressure. The minimum conductivity is Cahill's estimate of what vibrations alone would carry in the same solid fully disordered, at high temperature, and isn't the crystal's.", "An elastically stable crystal can still have unstable vibrations.", "The values leave out spin–orbit coupling.", "The remaining notes are on the crystal's structure and ground state.", "The gap in r²SCAN is typically 20 to 30% too narrow, by our tests."], "caution": "Some of these results are doubtful; see the notes after them.", "values": {"bulk_modulus_GPa": 112, "shear_modulus_GPa": 116, "young_modulus_GPa": 259, "poisson_ratio": 0.12, "elastically_stable": true, "elastic_constants_GPa": {"C11": 231, "C12": -20.7, "C13": 92.0, "C33": 299, "C44": 184, "C14": -81.6}, "density_g_per_cm3": 6.32, "hydrostatic_bulk_modulus_GPa": 104, "bulk_modulus_bounds_GPa": [104, 121], "shear_modulus_bounds_GPa": [93.4, 138], "universal_anisotropy_index": 2.6, "bulk_over_shear_modulus": 0.97, "young_moduli_along_x_y_z_GPa": [165, 165, 218], "linear_compressibilities_along_x_y_z_per_TPa": [4.52, 4.52, 0.57], "longitudinal_sound_speed_km_per_s": 6.5, "transverse_sound_speed_km_per_s": 4.28, "mean_sound_speed_km_per_s": 4.69, "debye_temperature_K": 618, "minimum_lattice_thermal_conductivity_W_per_m_K": 1.6}, "measured": ["Measured: density 5.07 g/cm³.", "Measured: density 5.1 g/cm³."], "structure": {"cell": {"a": 4.945, "c": 13.079}, "sites": [["Te", "6b", 0, 0, 0], ["O", "18e", 0.3644, 0, 0.25]], "relaxed_in": "r²SCAN", "starting_structure": "a measured one from the Crystallography Open Database"}, "ground_state": {"method": "r²SCAN", "program": "dft", "energy_above_hull_meV_per_atom": 0, "magnetic_order": "none"}, "notes_on_the_results": {"notes": ["The crystal is so anisotropic that its polycrystal's shear modulus, and what follows from that, is only a rough guide."]}, "run_times": {"this_property": ["r²SCAN relaxation in a fixed cell for the elastic constants, 4 runs (8 atoms, 6×6×6 k-mesh, 4 steps): 10 to 13 s each on 16 vCPUs, summing to 45 s.", "r²SCAN relaxation in a fixed cell for the elastic constants (8 atoms, 6×6×6 k-mesh, 1 step): 7 s on 4 vCPUs (Intel Xeon).", "Together these used 12 vCPU-minutes."]}}